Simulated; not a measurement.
{"formula": "LaCm3O4Br4", "space_group": "Amm2", "property": "band gap", "method": {"name": "HSE06, without phonons or spin–orbit coupling, but for the values that name the coupling", "program": "dft", "known_error": "We have no test on such magnets, and in our tests on four magnetic dioxides of actinides HSE06 missed the measured gap by 0.3 eV on average."}, "notes": ["Whether the gap is direct is judged in the zone of the magnetic cell, which is twice as large as the crystal's primitive cell and folds its bands.", "That is with the moments along c, and is only an estimate, since a magnet's band edges may be other states in the two methods.", "The remaining notes are on the crystal's structure and ground state.", "Nearly all the compounds of Cm from which the hull is built are copies of like elements' compounds, so a missing competing phase is likelier than usual.", "r²SCAN+rVV10 can choose the wrong magnetic order, or give one to a crystal that really has none."], "caution": "The crystal's structure or ground state is in some doubt; see the notes after the results.", "structure": {"cell": {"a": 4.005, "b": 8.007, "c": 15.324}, "sites": [["La", "2a", 0, 0, 0], ["Cm", "2a", 0, 0, 0.4928], ["Cm", "4e", 0.5, 0.2491, 0.84], ["O", "2b", 0.5, 0, 0.4157], ["O", "2b", 0.5, 0, 0.918], ["O", "4d", 0, 0.2472, 0.4166], ["Br", "2a", 0, 0, 0.2386], ["Br", "2a", 0, 0, 0.7429], ["Br", "4e", 0.5, 0.2405, 0.5957]], "relaxed_in": "r²SCAN+rVV10", "starting_structure": "a guess, made by putting other elements into another crystal's structure, with its cell estimated from like compounds, by learned potentials and a fit to DFT's volumes"}, "values": {"band_gap_eV": 5.38, "gap_type": "direct", "least_direct_gap_eV": 5.38, "band_gap_with_spin_orbit_eV": 5.0}, "ground_state": {"method": "r²SCAN+rVV10", "program": "dft", "energy_above_hull_meV_per_atom": 4, "band_gap_eV": 3.82, "band_gap_with_spin_orbit_eV": 3.44, "magnetic_order": "antiferromagnetic"}, "notes_on_the_results": {"notes": ["The gap with spin–orbit coupling is HSE06's, less the 0.38 eV that the coupling takes from the gap in r²SCAN+rVV10 on this structure.", "The remaining notes are on the crystal's structure and ground state.", "The crystal's strongest bonds, judged by their lengths, formed layers before its relaxation, and now form a three-dimensional network."]}, "run_times": {"this_property": ["HSE06 single point with band energies (24 atoms, 18 k-points, bands at 8 k-points, spin-polarised): 8.6 min on 16 vCPUs (AMD EPYC)."]}}